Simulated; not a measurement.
{"series": "Scattering at the faces of Ru (hcp), with a thin quenched layer of SiC", "what_changes": "the face", "about": "These values are gathered from the members' own records, and the series may have further members that aren't given here. A pair of members is compared in the methods that have both. The methods disagree on it if two put it in opposite orders, each by more than any stated margin, and it's otherwise too close to tell if one is within that margin. Signs are counted likewise. A percentage is null where the mean size is within the margin. Agreement between methods doesn't show that they're right.", "quantities": [{"quantity": "drift_lost", "methods_and_checks": ["Plane-wave PAW DFT in the DFT code gave the probabilities with which the face reflects each Bloch state at the Fermi level of a half-infinite crystal into each other one. Boltzmann's equation then gave what that costs a current along the face, with the crystal's own band velocities and one mean free path for all states. Nothing is fitted. Structures were relaxed in r²SCAN (with rVV10 under a sheet), in cells about 1 nm wide, but for steps and ordered layers. A learned potential first relaxed any defects and roughness, and annealed or melted any cover that was laid at random, which may have ordered. All methods share those structures. Faces and their endings were chosen by their geometry, and not by their energies. drift_lost is 0 for a face that keeps every electron's velocity along it, and 1 for a diffuse one, and it passes 1 where electrons are turned back. One minus it is the specularity that gives a thick film the same resistivity under Fuchs' boundary condition on this crystal's own Fermi surface. That isn't the one that the free-electron formula would fit, nor the share that keeps its wavevector. The added resistivity times the thickness is for one such face on a film that is much thicker than the mean free path, and doesn't depend on that path. Both are means over the current's directions in the face, unless one is named. A point defect's cross-section is the rise in drift_lost over the flat bare face's, times the area for each defect. The atoms are frozen. Left out are roughness on scales beyond the cell, any conduction by surface states or by a covering layer itself, collisions while an electron lingers at the face, and a thin film's own quantised bands. This method missed its lab check. The main method differed from 14 measured rises in resistivity of thin single-crystal films, of 6 elemental metals, by a factor of 1.8 on average (all too low), with a guessed roughness or cover and the other face diffuse. In the one magnet it was over fourfold too low. It differed from 12 measured effects of covering or roughening a face by a factor of 2.0 on average, and on differences between one metal's covers did hardly better than predicting none. Nearly all of those measurements are from one laboratory. No compound has a firm check. Earlier calculations of scattering at faces missed too. For adsorbates in eight small cells, a cutoff of 570 eV, a thicker slab and a denser self-consistent mesh each moved drift_lost by at most 1.5%, four times the summed k-points by at most 3% (but one bare face's by 7%), and a deeper and finer relaxation by at most 6%. Cells 1.5 times as wide moved it by at most 3% for four rough faces and by +13% for an oxidised one, and raised four lone adsorbates' cross-sections by 0 to 23%. A smearing of 0.2 eV can itself change a face's reflections. Quantum wave packets, in tight-binding models fitted to DFT, were run on wide unrelaxed films 4 to 10 nm thick, with a lifetime of 15 fs. Their rise over the bulk's resistivity was the following multiple of this model's for the same finite film: 1.07 to 1.4 for rough Cu(111) and Cu(100), 1.4 to 1.6 for rough Rh(111), 1.6 to 2.4 for rough Mo(100), 0.8 to 0.9 for flat Cu(111), 1.2 to 1.3 for flat Rh(111), and 1.6 to 1.9 for flat Mo(100). On flat Cu(100) they gave a rise of 2 to 4%, where this model gives under 0.5%."], "members": [{"member": "Ru(0001)", "r²SCAN": 0.613, "PBEsol": 0.615, "LAK": 0.611}, {"member": "Ru(10-10), ending in Ru that lies 0.78 Å above the next layer", "note": "Its two samples' drift_lost differs by 0.06.", "r²SCAN": 0.723, "PBEsol": 0.723, "LAK": 0.725}, {"member": "Ru(11-20)", "r²SCAN": 0.843, "PBEsol": 0.842, "LAK": 0.842}], "agreement": {"margin": 0.02, "all methods": {"on_each_member's_sign": {"agree": 3, "disagree": 0}, "on_each_pair's_order": {"agree": 3, "disagree": 0}}, "PBEsol against r²SCAN": {"on_each_member's_sign": {"agree": 3, "disagree": 0}, "on_each_pair's_order": {"agree": 3, "disagree": 0}, "mean_difference": 0.000333, "mean_absolute_difference_as_percent_of_the_mean_size": 0.1, "mean_absolute_difference_in_changes_between_members_as_percent_of_their_mean_size": 1.3}, "LAK against r²SCAN": {"on_each_member's_sign": {"agree": 3, "disagree": 0}, "on_each_pair's_order": {"agree": 3, "disagree": 0}, "mean_difference": -0.000333, "mean_absolute_difference_as_percent_of_the_mean_size": 0.2, "mean_absolute_difference_in_changes_between_members_as_percent_of_their_mean_size": 1.7}}}, {"quantity": "one face's added resistivity times the film's thickness, in µΩ cm nm", "methods_and_checks": ["Plane-wave PAW DFT in the DFT code gave the probabilities with which the face reflects each Bloch state at the Fermi level of a half-infinite crystal into each other one. Boltzmann's equation then gave what that costs a current along the face, with the crystal's own band velocities and one mean free path for all states. Nothing is fitted. Structures were relaxed in r²SCAN (with rVV10 under a sheet), in cells about 1 nm wide, but for steps and ordered layers. A learned potential first relaxed any defects and roughness, and annealed or melted any cover that was laid at random, which may have ordered. All methods share those structures. Faces and their endings were chosen by their geometry, and not by their energies. drift_lost is 0 for a face that keeps every electron's velocity along it, and 1 for a diffuse one, and it passes 1 where electrons are turned back. One minus it is the specularity that gives a thick film the same resistivity under Fuchs' boundary condition on this crystal's own Fermi surface. That isn't the one that the free-electron formula would fit, nor the share that keeps its wavevector. The added resistivity times the thickness is for one such face on a film that is much thicker than the mean free path, and doesn't depend on that path. Both are means over the current's directions in the face, unless one is named. A point defect's cross-section is the rise in drift_lost over the flat bare face's, times the area for each defect. The atoms are frozen. Left out are roughness on scales beyond the cell, any conduction by surface states or by a covering layer itself, collisions while an electron lingers at the face, and a thin film's own quantised bands. This method missed its lab check. The main method differed from 14 measured rises in resistivity of thin single-crystal films, of 6 elemental metals, by a factor of 1.8 on average (all too low), with a guessed roughness or cover and the other face diffuse. In the one magnet it was over fourfold too low. It differed from 12 measured effects of covering or roughening a face by a factor of 2.0 on average, and on differences between one metal's covers did hardly better than predicting none. Nearly all of those measurements are from one laboratory. No compound has a firm check. Earlier calculations of scattering at faces missed too. For adsorbates in eight small cells, a cutoff of 570 eV, a thicker slab and a denser self-consistent mesh each moved drift_lost by at most 1.5%, four times the summed k-points by at most 3% (but one bare face's by 7%), and a deeper and finer relaxation by at most 6%. Cells 1.5 times as wide moved it by at most 3% for four rough faces and by +13% for an oxidised one, and raised four lone adsorbates' cross-sections by 0 to 23%. A smearing of 0.2 eV can itself change a face's reflections. Quantum wave packets, in tight-binding models fitted to DFT, were run on wide unrelaxed films 4 to 10 nm thick, with a lifetime of 15 fs. Their rise over the bulk's resistivity was the following multiple of this model's for the same finite film: 1.07 to 1.4 for rough Cu(111) and Cu(100), 1.4 to 1.6 for rough Rh(111), 1.6 to 2.4 for rough Mo(100), 0.8 to 0.9 for flat Cu(111), 1.2 to 1.3 for flat Rh(111), and 1.6 to 1.9 for flat Mo(100). On flat Cu(100) they gave a rise of 2 to 4%, where this model gives under 0.5%."], "members": [{"member": "Ru(0001)", "r²SCAN": 4.38, "PBEsol": 4.42, "LAK": 4.38}, {"member": "Ru(10-10), ending in Ru that lies 0.78 Å above the next layer", "note": "Its two samples' drift_lost differs by 0.06.", "r²SCAN": 4.89, "PBEsol": 4.91, "LAK": 4.9}, {"member": "Ru(11-20)", "r²SCAN": 6.49, "PBEsol": 6.51, "LAK": 6.46}], "agreement": {"margin": 0.3, "all methods": {"on_each_member's_sign": {"agree": 3, "disagree": 0}, "on_each_pair's_order": {"agree": 3, "disagree": 0}}, "PBEsol against r²SCAN": {"on_each_member's_sign": {"agree": 3, "disagree": 0}, "on_each_pair's_order": {"agree": 3, "disagree": 0}, "mean_difference": 0.0267, "mean_absolute_difference_as_percent_of_the_mean_size": 0.5, "mean_absolute_difference_in_changes_between_members_as_percent_of_their_mean_size": 0.9}, "LAK against r²SCAN": {"on_each_member's_sign": {"agree": 3, "disagree": 0}, "on_each_pair's_order": {"agree": 3, "disagree": 0}, "mean_difference": -0.00667, "mean_absolute_difference_as_percent_of_the_mean_size": 0.3, "mean_absolute_difference_in_changes_between_members_as_percent_of_their_mean_size": 1.9}}}]}